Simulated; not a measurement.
{"formula": "Li2IrO4", "space_group": "C2/m", "property": "electric field gradients and quadrupole couplings", "method": {"name": "r²SCAN", "program": "dft", "known_error": "These runs use the DFT code's usual PAW data, as the ground state did."}, "notes": ["The gradients are for atoms at rest. Vzz is the tensor's principal value of largest size. A coupling is the size of eQVzz/h, for the isotope's tabulated quadrupole moment Q (Stone, IAEA, INDC(NDS)-0833, 2021). A site's number counts its element's sites in the structure's order.", "Spin–orbit coupling is left out, which can move the gradients at and beside Ir. In our tests it moved some heavy elements' by next to nothing, and Bi's in Bi₂Se₃ by over half.", "The gradients are those of the magnetic state, whose order, uneven filling of the orbitals or slight distortion can give a site a gradient or an asymmetry that the structure's symmetry forbids. Where it makes a site's atoms differ, the largest is given. An NQR line leaves out the hyperfine field of that order, which would split it.", "The gradient at Ir depends on how its open d shell is filled, which spin–orbit coupling, left out here, can change. In our tests on four salts of Fe with nearly degenerate d orbitals, the splittings were mostly 1.6 to 3 times too large.", "The remaining notes are on the crystal's structure and ground state.", "The ground state's two gaps alone don't show whether spin–orbit coupling has inverted the bands.", "Without a U, r²SCAN can turn an insulating oxide or halide with moments into a metal.", "The magnetic orders were compared without spin–orbit coupling, which is strong on Ir, and can change which is lowest.", "r²SCAN can give a metal moments that are too large, or that the real one lacks, and can choose the wrong order."], "caution": "Some of these results are doubtful; see the notes after them.", "structure": {"cell": {"a": 10.768, "b": 3.097, "c": 4.873, "beta": 107.99}, "sites": [["Li", "4i", 0.3335, 0, 0.4198], ["Ir", "2a", 0, 0, 0], ["O", "4i", 0.1418, 0, 0.3289], ["O", "4i", 0.4271, 0, 0.1498]], "relaxed_in": "r²SCAN", "starting_structure": "a calculated one from the Open Quantum Materials Database"}, "values": {"sites": {"Li": {"Vzz_1e21_V_per_m2": -0.11, "asymmetry": 0.33, "isotope": "7Li", "quadrupole_coupling_size_MHz": 0.109, "highest_NQR_line_MHz": 0.055}, "Ir": {"Vzz_1e21_V_per_m2": -9.54, "asymmetry": 0.68, "Vzz_axis": "along b", "isotope": "191Ir", "quadrupole_coupling_size_MHz": 188, "highest_NQR_line_MHz": 101}, "O1": {"Vzz_1e21_V_per_m2": -2.97, "asymmetry": 0.79, "isotope": "17O", "quadrupole_coupling_size_MHz": 1.84, "highest_NQR_line_MHz": 0.502}, "O2": {"Vzz_1e21_V_per_m2": 7.04, "asymmetry": 0.35, "isotope": "17O", "quadrupole_coupling_size_MHz": 4.36, "highest_NQR_line_MHz": 1.28}}}, "ground_state": {"method": "r²SCAN", "program": "dft", "energy_above_hull_meV_per_atom": 57, "magnetic_order": "antiferromagnetic", "kind_of_order_is_decided_in_this_method": false}, "notes_on_the_results": {"notes": ["By Löwdin's projections in the DFT code, Ir's d orbitals hold 6.62 electrons, and dxy + dx²−y² − (dxz + dyz)/2 − dz² is −0.12, with z along the axis of Vzz. These counts move charge from anions to cations, so they compare only between sites with like neighbours, and to about 0.03 electron. A positive imbalance makes Vzz more positive, but uneven p orbitals, which aren't counted, often outweigh it.", "The gradient at Ir is less sure than the known error says.", "At Li, O1 and O2, a coarser mesh of k-points may change the gradient by up to a quarter, or by 0.04 × 10²¹ V/m² where it is small.", "The remaining notes are on the crystal's structure and ground state.", "The magnetic order is undecided, since the lowest states are too close to rank with confidence."]}, "run_times": {"this_property": ["r²SCAN single point with electric field gradients (14 atoms, 1,210 k-points, spin-polarised): 21 s on 16 vCPUs (Intel Xeon).", "r²SCAN single point with electric field gradients on a coarser k-mesh as a check (14 atoms, 576 k-points, spin-polarised): 46 s on 4 vCPUs (Intel Xeon).", "r²SCAN single point (14 atoms, 576 k-points, spin-polarised): 38 s on 16 vCPUs (Intel Xeon).", "Together these used 19 vCPU-minutes."]}}